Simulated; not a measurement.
{"formula": "YCrSbO6", "space_group": "P-31c", "property": "Bader charges", "method": {"name": "r²SCAN+U (U = 1 eV on Cr), with Bader's analysis of the density", "program": "our DFT code", "known_error": "In our tests on over 100 crystals, our DFT code's and VASP's mean charges of an element differed by 0.01 e in the median, and by about 0.3 e at most, in perchlorates, where our DFT code's match a calculation with all the electrons."}, "notes": ["A Bader charge is not an oxidation state: in a salt it's usually smaller, and in an alloy it also counts how the atoms share the space.", "Our own script averages the atoms' charges, and gives any maximum of the density on a bond between two like atoms of a non-metal or metalloid to those atoms.", "The values leave out spin–orbit coupling.", "The remaining notes are on the crystal's structure and ground state.", "r²SCAN+U can choose the wrong magnetic order, or give one to a crystal that really has none."], "structure": {"cell": {"a": 5.112, "c": 9.709}, "sites": [["Y", "2b", 0, 0, 0], ["Cr", "2c", "1/3", "2/3", 0.25], ["Sb", "2d", "2/3", "1/3", 0.25], ["O", "12i", 0.0093, 0.3649, 0.1408]], "relaxed_in": "r²SCAN+U (U = 1 eV on Cr)", "starting_structure": "a calculated one from the Alexandria database"}, "values": {"mean_charges_e": {"Y": 2.35, "Cr": 2.11, "Sb": 3.06, "O": -1.25}, "mean_basin_volumes_Å3": {"Y": 12.8, "Cr": 6.7, "Sb": 8.9, "O": 13.6}}, "ground_state": {"method": "r²SCAN+U", "program": "our DFT code", "energy_above_hull_meV_per_atom": 51, "magnetic_order": "ferromagnetic"}, "notes_on_the_results": {"notes": ["The remaining notes are on the crystal's structure and ground state.", "In our tests on oxides of tetravalent or pentavalent Cr, so narrow a gap in r²SCAN with a U was typically a quarter of HSE06's. So it may be several times too narrow, though the only one that we could set against measurement was too wide."]}, "run_times": {"this_property": ["Our DFT code, r²SCAN+U single point with Bader charges (18 atoms, 256 k-points, spin-polarised): 20 s on 16 vCPUs (AMD EPYC)."]}}